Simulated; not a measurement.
{"formula": "In3AlP4", "space_group": "P-43m", "property": "point defect", "of": {"defect": "interstitial H"}, "method": {"name": "HSE06 supercell at one k-point, with the atoms held where r²SCAN left them after a search in PBEsol, and corrected for its size", "program": "VASP 6.6.1, with our DFT code for the band gap and the permittivities, and pydefect 0.10.1 for the correction", "known_error": "Hydrogen's levels were 0.09 eV from measured ones on average in eight semiconductors."}, "notes": ["Charges from +1 to −1 were calculated, in a supercell of 48 atoms whose images lie 10.0 Å apart. There, at one mean-value k-point, away from Γ, VASP relaxed eleven defect structures with PBEsol, and then, with r²SCAN, the best at each charge that the defect held. A relaxation stops, often at its first step in the second functional, once it is predicted to gain under 4 meV more in the first or 8 meV in the second, and that gain is counted. One that runs out of steps may have up to 50 meV left. The size correction (after Kumagai and Oba) uses a static permittivity of 11.7.", "Only its likeliest places were calculated, so a lower one may have been missed. Only the nearest neighbours are listed, so longer bonds may be left out.", "The remaining notes are on the crystal's structure and ground state.", "The gap in r²SCAN is typically 20 to 30% too narrow, by our tests."], "values": {"host_band_gap_eV": 2.0, "stable_charges": [1, -1], "transition_levels": [{"charges": "+1/-1", "above_valence_band_eV": 1.36, "below_conduction_band_eV": 0.64}]}, "structure": {"cell": {"a": 5.793}, "sites": [["In", "3c", 0, 0.5, 0.5], ["Al", "1a", 0, 0, 0], ["P", "4e", 0.2386, 0.2386, 0.2386]], "relaxed_in": "r²SCAN", "starting_structure": "a calculated one from the Alexandria database"}, "ground_state": {"method": "r²SCAN", "program": "our DFT code", "energy_above_hull_meV_per_atom": 9, "magnetic_order": "none"}, "notes_on_the_results": {"notes": ["VASP then ran HSE06 on four of the defect's structures and on the perfect cell, with the atoms held. Those are the states that were stable in r²SCAN or might become so, and the hybrid hasn't tested any other charge. The valence-band top is the perfect cell's highest level, moved by r²SCAN's step from its k-point to the true top, and the gap of 2.0 eV is HSE06's by our DFT code.", "As the Fermi level rises through the gap, the defect's charge goes from +1 to −1. (+1/−1) lies 1.36 eV above the valence-band top and 0.64 eV below the conduction-band bottom. It takes more than one electron at once (negative U), and there the charge 0 lies 0.61 eV higher.", "Counting from the valence-band top, the study from r²SCAN's energies, in the same gap, has (+1/−1) at 1.29 eV.", "At a charge of +1, it has 1 P at 1.41 Å. At a charge of −1, it has 1 Al at 1.71 Å."]}, "run_times": {"this_property": ["Our DFT code, r²SCAN single point (8 atoms, 54 k-points): 5 s on 4 vCPUs (AMD EPYC).", "Our DFT code, HSE06 single point with band energies (8 atoms, 54 k-points, bands at 1 k-point): 16 s on 16 vCPUs (AMD EPYC).", "Our DFT code, r²SCAN single point with band energies (8 atoms, 5×5×5 k-mesh, bands at 4 k-points): 6 s on 4 vCPUs (AMD EPYC).", "Our DFT code, r²SCAN DFPT Γ-point phonons, permittivity and Born charges with their ground state (8 atoms, 5×5×5 k-mesh, further k-points of its own for the field's response): 20 s on 16 vCPUs (AMD EPYC).", "pydefect, finite-size charge corrections, 19 runs: 2 to 3 s each on 4 vCPUs, summing to 42 s.", "Its runs, timed or not, include those on the perfect crystal, and the semilocal search for the defect's structures."]}}